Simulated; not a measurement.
{"formula": "BaCuP", "space_group": "P-6m2", "property": "relaxed structure and formation energy", "method": {"name": "r²SCAN", "program": "dft", "known_error": "On compounds other than oxides and halides in our tests, it missed measured formation enthalpies by 0.06 eV per atom and volumes by 1.6% on average. Its competing phases and elements may have used any of our builds. Put on one zero, their energies agreed within 0.13 meV per atom in nine of ten, but about one magnetic run in fifty ended in another state."}, "notes": ["A learned potential took the relaxation's first steps, and DFT finished it. No distortion of lower symmetry was looked for, except any that an order of spins or orbitals brings, so the crystal may be unstable against one.", "The hull is built from a list of measured and predicted phases of these elements, in the same method. Most of those were relaxed by a learned potential and then loosely by DFT, which in a few left the potential's cell as it was.", "In our tests the cohesive energies of 22 transition metals missed by 0.4 eV per atom on average, and a compound carries its elements' errors in proportion.", "The formation energy is relative to bcc Ba, fcc Cu and black P (measured enthalpies usually start from red P or else from white P, which lies higher)."], "caution": "Some of these results are doubtful; see the notes after them.", "values": {"formation_energy_eV_per_atom": -0.886, "energy_above_hull_meV_per_atom": 0, "cohesive_energy_eV_per_atom": 3.99, "band_gap_eV": 0.15, "gap_is_direct": false, "least_direct_gap_eV": 0.87, "density_g_per_cm3": 5.53, "volume_Å3_per_atom": 23.23, "magnetic_order": "none", "dimensions_of_bonding": 3, "is_polar": false, "nearest_neighbours_Å": {"Cu–P": 2.41, "Ba–Cu": 3.34}, "neighbours": {"Ba": "6 Cu at 3.34 Å and 6 P at 3.34 Å [BaP₆ trigonal prism]", "Cu": "3 P at 2.41 Å and 6 Ba at 3.34 Å [CuP₃ trigonal plane]", "P": "3 Cu at 2.41 Å and 6 Ba at 3.34 Å [PCu₃Ba₆ tricapped trigonal prism]"}, "lowest_mixture_of_other_formulas": [{"formula": "Ba2CuP2", "space_group": "C2/m", "share_of_atoms": 0.833, "formation_energy_eV_per_atom": -0.992, "structure_is_from": "Alexandria"}, {"formula": "Cu", "share_of_atoms": 0.167}], "energy_above_that_mixture_meV_per_atom": -60}, "structure": {"cell": {"a": 4.176, "c": 4.614}, "sites": [["Ba", "1a", 0, 0, 0], ["Cu", "1d", "1/3", "2/3", 0.5], ["P", "1f", "2/3", "1/3", 0.5]], "relaxed_in": "r²SCAN", "before_relaxation": {"source": "a calculated one from the Open Quantum Materials Database", "space_group": "P-6m2", "cell": {"a": 4.214, "c": 4.64}, "sites": [["Ba", "1a", 0, 0, 0], ["Cu", "1d", "1/3", "2/3", 0.5], ["P", "1f", "2/3", "1/3", 0.5]]}}, "notes_on_the_results": {"notes": ["With a gap as narrow as this crystal's, r²SCAN can put the wrong valley lowest, as it does in Ge.", "Through its 6 P, Ba shares faces with 2 Ba, edges with 6 Ba and 6 Cu, and corners with 12 Ba (Ba–P–Ba 138°) and 6 Cu. Through its 3 P, Cu shares edges with 6 Ba, and corners with 6 Ba and 6 Cu (Cu–P–Cu 120°).", "Another structure of this formula, one from the Materials Project in space group P6_3/mmc, is level with the crystal, and has nearly the same volume.", "No moments survive from a start with parallel spins.", "The band gap is indirect, from A to a point near k = (0.5, 0, 0.3). The least direct gap lies at Γ. Here k is in the reciprocal axes of the conventional cell.", "In r²SCAN, a gap as narrow as this crystal's is often half the real one, or less."]}, "run_times": {"relaxation_and_ground_state": ["The learned potential PET-MAD, first guess at the structure, which DFT may not use (3 atoms): 11 s on 4 vCPUs (AMD EPYC).", "r²SCAN single point, 5 runs (3 atoms): from 6 s (180 k-points, spin-polarised) to 9 s (800 k-points) on 4 vCPUs (AMD EPYC), summing to 36 s.", "r²SCAN relaxation (3 atoms, 7×7×7 k-mesh, 4 steps): 8 s on 4 vCPUs (AMD EPYC).", "r²SCAN single point with band energies, 3 runs (3 atoms, 448 k-points): from 6 s (bands at 15 k-points) to 13 s (bands at 168 k-points) on 4 vCPUs (AMD EPYC), summing to 27 s.", "Together these used 5.5 vCPU-minutes."]}}